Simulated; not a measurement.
{"formula": "DyCd3", "space_group": "Cmcm", "property": "surface energy and work function", "of": {"face": "(0 1 0)", "termination": "Cd, with Dy at 0.40 Å beneath it as cut"}, "method": {"name": "r²SCAN on a slab", "program": "our DFT code", "known_error": "In our r²SCAN tests, work functions were 0.2 eV too low on average and up to 0.7 (37 faces of 16 crystals), and five elements' mean surface energies within 21% of measurement; compounds' are untested."}, "notes": ["The surface stress is rough: in our test on one face of a metal, it went from 0.8 to 1.9 N/m with the mesh and the thickness.", "The cut breaks 23.5 Dy–Cd (3.17 to 3.30 Å) and 11.8 Cd–Cd (3.22 Å) bonds per nm², for the two new faces together.", "The slab is bare and stoichiometric. A learned potential (PET-OMat) chose its cut and starting positions, from which r²SCAN relaxed it. A reconstruction may have been missed, and no other thickness was tried.", "The remaining notes are on the crystal's structure and ground state.", "Dy is calculated as trivalent, with its 4f electrons held in the core, so their moment and levels are left out. Its PAW file is pslibrary's, regenerated with an added f projector that was set by agreement with VASP."], "structure": {"cell": {"a": 7.039, "b": 10.879, "c": 4.83}, "sites": [["Dy", "4c", 0, 0.1376, 0.25], ["Cd", "4c", 0, 0.6743, 0.25], ["Cd", "8g", 0.2157, 0.4067, 0.25]], "relaxed_in": "r²SCAN", "starting_structure": "a calculated one from the Materials Project", "slab": {"atoms": 24, "thickness_A": 16.3, "surface_cell": {"a": 4.83, "b": 7.04, "gamma": 90.0}}}, "values": {"surface_energy_J_per_m2": 0.95, "work_function_eV": 3.53, "tensile_surface_stress_averaged_over_directions_N_per_m": 0.5, "outer_atoms_move_out_from_slab_middle_A": {"Cd": -0.12}}, "ground_state": {"method": "r²SCAN", "program": "our DFT code", "energy_above_hull_meV_per_atom": 0, "magnetic_order_without_4f_moments": "none"}, "notes_on_the_results": {"notes": ["Another cut of this face gives 0.94 J/m²."]}, "run_times": {"this_property": ["The learned potential PET-OMat, first guess at the structure, which DFT may not use (8 atoms): 8 s on 4 vCPUs (AMD EPYC).", "The learned potential PET-OMat, screening and relaxations of candidate slabs, 3 runs (at most 112 atoms): from 34 s (1 face) to 2.3 min (12 faces) on 16 vCPUs, summing to 3.7 min.", "Our DFT code, r²SCAN relaxation in a fixed cell, 4 runs (24 atoms, cell with vacuum): from 41 s (48 k-points, 4 steps) to 66 s (48 k-points, 6 steps) on 16 vCPUs, summing to 3.3 min.", "Our DFT code, r²SCAN single point, 7 runs: from 20 s (8 atoms, 1,188 k-points) to 62 s (24 atoms, 96 k-points, cell with vacuum) on 16 vCPUs, summing to 4.3 min.", "Together these used 3.0 vCPU-hours.", "These runs were for 4 cuts of its faces together."]}}